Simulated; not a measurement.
{"series": "A molecule breaks one of a surface atom's bonds (the etchant: HCl; the proton's relay: none; the surface: Si(110), with one H on each top Si atom; the site: 1; the atom's end groups: Cl; the atom's bonds to the solid: 3; the kind of bond: one to the solid)", "what_changes": "the bond", "about": "These values are gathered from the members' own records, and the series may have further members that aren't given here. A pair of members is compared in the methods that have both. The methods disagree on it if two put it in opposite orders, each by more than any stated margin, and it's otherwise too close to tell if one is within that margin. Signs are counted likewise. A percentage is null where the mean size is within the margin. Agreement between methods doesn't show that they're right.", "quantities": [{"quantity": "the barrier from the lowest earlier minimum on the surface to the saddle, in eV", "methods_and_checks": ["Plane-wave PAW DFT on slabs in VASP 6.6.1, with no zero-point terms. A learned potential proposed the structures, r²SCAN+rVV10 converged them, and any other method is a single point on those. Where 17 saddles from the same search were set against experiments, mostly for small molecules on silicon and metals, r²SCAN+rVV10's energy from the gas was off by 0.38 eV on average (70% of their mean size), and too low in 16. Against seven measured activation energies of eliminations from silanes, halodisilanes and germanes in the gas, r²SCAN+rVV10 with zero-point terms was off by 0.18 eV on average (8%), and missed our mark on the changes between like reactions (0.28 eV off, or about 100% of their mean size). On those molecules ωB97M-V (7%) and CCSD(T) (5%) met our marks. The highest step of one atom's removal didn't predict the measured activation energies of eight whole etches of Si and SiO₂, and missed our mark. Three of those, all by halogens or their atoms, had a stage for which no path to a stable product was found, and the other five were off by 0.8 eV on average (about 80%). These checks, and any counts of repeated searches, are from calculations in our DFT code, another code. The quickest 26 of 28 steps that were searched afresh in both codes had the same sort of outcome, though in one a search found only a part of the path. Their r²SCAN+rVV10 barriers and other energies differed by a mean 0.018 eV (under 2%), and by at most 0.05 eV but for two reaction energies (0.13 and 0.28 eV), whose searches probably found different products. The other 2 weren't compared. RPBE has no dispersion term, so can put a state that dispersion binds, as it does a large adsorbed molecule, far too high. The methods' agreement is therefore also counted without it. A value “on a cluster” is a hybrid's on the slab, corrected to the named method on a cluster that is cut from it, and so isn't independent of that hybrid's."], "members": [{"member": "to *Si (a back bond)", "r²SCAN+rVV10": 2.27, "CCSD(T) on a cluster": 2.52, "HSE06-D3(BJ)": 2.28, "rev-vdW-DF2": 2.11, "RPBE": 2.44, "ωB97M-V on a cluster": 2.4}, {"member": "to *SiH (a chain bond)", "r²SCAN+rVV10": 2.01, "CCSD(T) on a cluster": 2.29, "HSE06-D3(BJ)": 2.15, "rev-vdW-DF2": 1.9, "RPBE": 2.24, "ωB97M-V on a cluster": 2.18}], "agreement": {"margin": 0.03, "all methods but CCSD(T) on a cluster and RPBE and ωB97M-V on a cluster": {"on_each_member's_sign": {"agree": 2, "disagree": 0}, "on_each_pair's_order": {"agree": 1, "disagree": 0}}, "all methods": {"on_each_member's_sign": {"agree": 2, "disagree": 0}, "on_each_pair's_order": {"agree": 1, "disagree": 0}}, "HSE06-D3(BJ) against r²SCAN+rVV10": {"on_each_member's_sign": {"agree": 2, "disagree": 0}, "on_each_pair's_order": {"agree": 1, "disagree": 0}, "mean_difference": 0.075, "mean_absolute_difference_as_percent_of_the_mean_size": 3.5, "mean_absolute_difference_in_changes_between_members_as_percent_of_their_mean_size": 50.0}, "rev-vdW-DF2 against r²SCAN+rVV10": {"on_each_member's_sign": {"agree": 2, "disagree": 0}, "on_each_pair's_order": {"agree": 1, "disagree": 0}, "mean_difference": -0.135, "mean_absolute_difference_as_percent_of_the_mean_size": 6.3, "mean_absolute_difference_in_changes_between_members_as_percent_of_their_mean_size": 19.2}, "CCSD(T) on a cluster against r²SCAN+rVV10": {"on_each_member's_sign": {"agree": 2, "disagree": 0}, "on_each_pair's_order": {"agree": 1, "disagree": 0}, "mean_difference": 0.265, "mean_absolute_difference_as_percent_of_the_mean_size": 12.4, "mean_absolute_difference_in_changes_between_members_as_percent_of_their_mean_size": 11.5}, "RPBE against r²SCAN+rVV10": {"on_each_member's_sign": {"agree": 2, "disagree": 0}, "on_each_pair's_order": {"agree": 1, "disagree": 0}, "mean_difference": 0.2, "mean_absolute_difference_as_percent_of_the_mean_size": 9.3, "mean_absolute_difference_in_changes_between_members_as_percent_of_their_mean_size": 23.1}, "ωB97M-V on a cluster against r²SCAN+rVV10": {"on_each_member's_sign": {"agree": 2, "disagree": 0}, "on_each_pair's_order": {"agree": 1, "disagree": 0}, "mean_difference": 0.15, "mean_absolute_difference_as_percent_of_the_mean_size": 7.0, "mean_absolute_difference_in_changes_between_members_as_percent_of_their_mean_size": 15.4}}}, {"quantity": "the largest rise on the whole way from the reactants to the products, any desorption included, in eV", "methods_and_checks": ["Plane-wave PAW DFT on slabs in VASP 6.6.1, with no zero-point terms. A learned potential proposed the structures, r²SCAN+rVV10 converged them, and any other method is a single point on those. Where 17 saddles from the same search were set against experiments, mostly for small molecules on silicon and metals, r²SCAN+rVV10's energy from the gas was off by 0.38 eV on average (70% of their mean size), and too low in 16. Against seven measured activation energies of eliminations from silanes, halodisilanes and germanes in the gas, r²SCAN+rVV10 with zero-point terms was off by 0.18 eV on average (8%), and missed our mark on the changes between like reactions (0.28 eV off, or about 100% of their mean size). On those molecules ωB97M-V (7%) and CCSD(T) (5%) met our marks. The highest step of one atom's removal didn't predict the measured activation energies of eight whole etches of Si and SiO₂, and missed our mark. Three of those, all by halogens or their atoms, had a stage for which no path to a stable product was found, and the other five were off by 0.8 eV on average (about 80%). These checks, and any counts of repeated searches, are from calculations in our DFT code, another code. The quickest 26 of 28 steps that were searched afresh in both codes had the same sort of outcome, though in one a search found only a part of the path. Their r²SCAN+rVV10 barriers and other energies differed by a mean 0.018 eV (under 2%), and by at most 0.05 eV but for two reaction energies (0.13 and 0.28 eV), whose searches probably found different products. The other 2 weren't compared. RPBE has no dispersion term, so can put a state that dispersion binds, as it does a large adsorbed molecule, far too high. The methods' agreement is therefore also counted without it. A value “on a cluster” is a hybrid's on the slab, corrected to the named method on a cluster that is cut from it, and so isn't independent of that hybrid's."], "members": [{"member": "to *Si (a back bond)", "r²SCAN+rVV10": 2.27, "CCSD(T) on a cluster": 2.52, "HSE06-D3(BJ)": 2.28, "rev-vdW-DF2": 2.11, "RPBE": 2.44, "ωB97M-V on a cluster": 2.4}, {"member": "to *SiH (a chain bond)", "r²SCAN+rVV10": 2.01, "CCSD(T) on a cluster": 2.29, "HSE06-D3(BJ)": 2.15, "rev-vdW-DF2": 1.9, "RPBE": 2.24, "ωB97M-V on a cluster": 2.18}], "agreement": {"margin": 0.03, "all methods but CCSD(T) on a cluster and RPBE and ωB97M-V on a cluster": {"on_each_member's_sign": {"agree": 2, "disagree": 0}, "on_each_pair's_order": {"agree": 1, "disagree": 0}}, "all methods": {"on_each_member's_sign": {"agree": 2, "disagree": 0}, "on_each_pair's_order": {"agree": 1, "disagree": 0}}, "HSE06-D3(BJ) against r²SCAN+rVV10": {"on_each_member's_sign": {"agree": 2, "disagree": 0}, "on_each_pair's_order": {"agree": 1, "disagree": 0}, "mean_difference": 0.075, "mean_absolute_difference_as_percent_of_the_mean_size": 3.5, "mean_absolute_difference_in_changes_between_members_as_percent_of_their_mean_size": 50.0}, "rev-vdW-DF2 against r²SCAN+rVV10": {"on_each_member's_sign": {"agree": 2, "disagree": 0}, "on_each_pair's_order": {"agree": 1, "disagree": 0}, "mean_difference": -0.135, "mean_absolute_difference_as_percent_of_the_mean_size": 6.3, "mean_absolute_difference_in_changes_between_members_as_percent_of_their_mean_size": 19.2}, "CCSD(T) on a cluster against r²SCAN+rVV10": {"on_each_member's_sign": {"agree": 2, "disagree": 0}, "on_each_pair's_order": {"agree": 1, "disagree": 0}, "mean_difference": 0.265, "mean_absolute_difference_as_percent_of_the_mean_size": 12.4, "mean_absolute_difference_in_changes_between_members_as_percent_of_their_mean_size": 11.5}, "RPBE against r²SCAN+rVV10": {"on_each_member's_sign": {"agree": 2, "disagree": 0}, "on_each_pair's_order": {"agree": 1, "disagree": 0}, "mean_difference": 0.2, "mean_absolute_difference_as_percent_of_the_mean_size": 9.3, "mean_absolute_difference_in_changes_between_members_as_percent_of_their_mean_size": 23.1}, "ωB97M-V on a cluster against r²SCAN+rVV10": {"on_each_member's_sign": {"agree": 2, "disagree": 0}, "on_each_pair's_order": {"agree": 1, "disagree": 0}, "mean_difference": 0.15, "mean_absolute_difference_as_percent_of_the_mean_size": 7.0, "mean_absolute_difference_in_changes_between_members_as_percent_of_their_mean_size": 15.4}}}, {"quantity": "the saddle's energy from the gas, in eV", "methods_and_checks": ["Plane-wave PAW DFT on slabs in VASP 6.6.1, with no zero-point terms. A learned potential proposed the structures, r²SCAN+rVV10 converged them, and any other method is a single point on those. Where 17 saddles from the same search were set against experiments, mostly for small molecules on silicon and metals, r²SCAN+rVV10's energy from the gas was off by 0.38 eV on average (70% of their mean size), and too low in 16. Against seven measured activation energies of eliminations from silanes, halodisilanes and germanes in the gas, r²SCAN+rVV10 with zero-point terms was off by 0.18 eV on average (8%), and missed our mark on the changes between like reactions (0.28 eV off, or about 100% of their mean size). On those molecules ωB97M-V (7%) and CCSD(T) (5%) met our marks. The highest step of one atom's removal didn't predict the measured activation energies of eight whole etches of Si and SiO₂, and missed our mark. Three of those, all by halogens or their atoms, had a stage for which no path to a stable product was found, and the other five were off by 0.8 eV on average (about 80%). These checks, and any counts of repeated searches, are from calculations in our DFT code, another code. The quickest 26 of 28 steps that were searched afresh in both codes had the same sort of outcome, though in one a search found only a part of the path. Their r²SCAN+rVV10 barriers and other energies differed by a mean 0.018 eV (under 2%), and by at most 0.05 eV but for two reaction energies (0.13 and 0.28 eV), whose searches probably found different products. The other 2 weren't compared. RPBE has no dispersion term, so can put a state that dispersion binds, as it does a large adsorbed molecule, far too high. The methods' agreement is therefore also counted without it. A value “on a cluster” is a hybrid's on the slab, corrected to the named method on a cluster that is cut from it, and so isn't independent of that hybrid's."], "members": [{"member": "to *Si (a back bond)", "r²SCAN+rVV10": 2.09, "CCSD(T) on a cluster": 2.35, "HSE06-D3(BJ)": 2.07, "rev-vdW-DF2": 1.93, "RPBE": 2.44, "ωB97M-V on a cluster": 2.23}, {"member": "to *SiH (a chain bond)", "r²SCAN+rVV10": 1.82, "CCSD(T) on a cluster": 2.11, "HSE06-D3(BJ)": 1.92, "rev-vdW-DF2": 1.7, "RPBE": 2.25, "ωB97M-V on a cluster": 1.99}], "agreement": {"margin": 0.03, "all methods but CCSD(T) on a cluster and RPBE and ωB97M-V on a cluster": {"on_each_member's_sign": {"agree": 2, "disagree": 0}, "on_each_pair's_order": {"agree": 1, "disagree": 0}}, "all methods": {"on_each_member's_sign": {"agree": 2, "disagree": 0}, "on_each_pair's_order": {"agree": 1, "disagree": 0}}, "HSE06-D3(BJ) against r²SCAN+rVV10": {"on_each_member's_sign": {"agree": 2, "disagree": 0}, "on_each_pair's_order": {"agree": 1, "disagree": 0}, "mean_difference": 0.04, "mean_absolute_difference_as_percent_of_the_mean_size": 3.1, "mean_absolute_difference_in_changes_between_members_as_percent_of_their_mean_size": 44.4}, "rev-vdW-DF2 against r²SCAN+rVV10": {"on_each_member's_sign": {"agree": 2, "disagree": 0}, "on_each_pair's_order": {"agree": 1, "disagree": 0}, "mean_difference": -0.14, "mean_absolute_difference_as_percent_of_the_mean_size": 7.2, "mean_absolute_difference_in_changes_between_members_as_percent_of_their_mean_size": 14.8}, "CCSD(T) on a cluster against r²SCAN+rVV10": {"on_each_member's_sign": {"agree": 2, "disagree": 0}, "on_each_pair's_order": {"agree": 1, "disagree": 0}, "mean_difference": 0.275, "mean_absolute_difference_as_percent_of_the_mean_size": 14.1, "mean_absolute_difference_in_changes_between_members_as_percent_of_their_mean_size": 11.1}, "RPBE against r²SCAN+rVV10": {"on_each_member's_sign": {"agree": 2, "disagree": 0}, "on_each_pair's_order": {"agree": 1, "disagree": 0}, "mean_difference": 0.39, "mean_absolute_difference_as_percent_of_the_mean_size": 19.9, "mean_absolute_difference_in_changes_between_members_as_percent_of_their_mean_size": 29.6}, "ωB97M-V on a cluster against r²SCAN+rVV10": {"on_each_member's_sign": {"agree": 2, "disagree": 0}, "on_each_pair's_order": {"agree": 1, "disagree": 0}, "mean_difference": 0.155, "mean_absolute_difference_as_percent_of_the_mean_size": 7.9, "mean_absolute_difference_in_changes_between_members_as_percent_of_their_mean_size": 11.1}}}, {"quantity": "the adsorption energy, in eV", "methods_and_checks": ["Plane-wave PAW DFT on slabs in VASP 6.6.1, with no zero-point terms. A learned potential proposed the structures, r²SCAN+rVV10 converged them, and any other method is a single point on those. Where 17 saddles from the same search were set against experiments, mostly for small molecules on silicon and metals, r²SCAN+rVV10's energy from the gas was off by 0.38 eV on average (70% of their mean size), and too low in 16. Against seven measured activation energies of eliminations from silanes, halodisilanes and germanes in the gas, r²SCAN+rVV10 with zero-point terms was off by 0.18 eV on average (8%), and missed our mark on the changes between like reactions (0.28 eV off, or about 100% of their mean size). On those molecules ωB97M-V (7%) and CCSD(T) (5%) met our marks. The highest step of one atom's removal didn't predict the measured activation energies of eight whole etches of Si and SiO₂, and missed our mark. Three of those, all by halogens or their atoms, had a stage for which no path to a stable product was found, and the other five were off by 0.8 eV on average (about 80%). These checks, and any counts of repeated searches, are from calculations in our DFT code, another code. The quickest 26 of 28 steps that were searched afresh in both codes had the same sort of outcome, though in one a search found only a part of the path. Their r²SCAN+rVV10 barriers and other energies differed by a mean 0.018 eV (under 2%), and by at most 0.05 eV but for two reaction energies (0.13 and 0.28 eV), whose searches probably found different products. The other 2 weren't compared. RPBE has no dispersion term, so can put a state that dispersion binds, as it does a large adsorbed molecule, far too high. The methods' agreement is therefore also counted without it. A value “on a cluster” is a hybrid's on the slab, corrected to the named method on a cluster that is cut from it, and so isn't independent of that hybrid's."], "members": [{"member": "to *Si (a back bond)", "r²SCAN+rVV10": -0.17, "CCSD(T) on a cluster": -0.17, "HSE06-D3(BJ)": -0.2, "rev-vdW-DF2": -0.18, "RPBE": 0.0, "ωB97M-V on a cluster": -0.17}, {"member": "to *SiH (a chain bond)", "r²SCAN+rVV10": -0.2, "CCSD(T) on a cluster": -0.18, "HSE06-D3(BJ)": -0.22, "rev-vdW-DF2": -0.2, "RPBE": 0.01, "ωB97M-V on a cluster": -0.19}], "agreement": {"margin": 0.03, "all methods but CCSD(T) on a cluster and RPBE and ωB97M-V on a cluster": {"on_each_member's_sign": {"agree": 2, "disagree": 0}, "on_each_pair's_order": {"agree": 0, "disagree": 0, "too_close_to_tell": 1}}, "all methods": {"on_each_member's_sign": {"agree": 0, "disagree": 0, "too_close_to_tell": 2}, "on_each_pair's_order": {"agree": 0, "disagree": 0, "too_close_to_tell": 1}}, "HSE06-D3(BJ) against r²SCAN+rVV10": {"on_each_member's_sign": {"agree": 2, "disagree": 0}, "on_each_pair's_order": {"agree": 0, "disagree": 0, "too_close_to_tell": 1}, "mean_difference": -0.025, "mean_absolute_difference_as_percent_of_the_mean_size": 13.5, "mean_absolute_difference_in_changes_between_members_as_percent_of_their_mean_size": null}, "rev-vdW-DF2 against r²SCAN+rVV10": {"on_each_member's_sign": {"agree": 2, "disagree": 0}, "on_each_pair's_order": {"agree": 0, "disagree": 0, "too_close_to_tell": 1}, "mean_difference": -0.005, "mean_absolute_difference_as_percent_of_the_mean_size": 2.7, "mean_absolute_difference_in_changes_between_members_as_percent_of_their_mean_size": null}, "CCSD(T) on a cluster against r²SCAN+rVV10": {"on_each_member's_sign": {"agree": 2, "disagree": 0}, "on_each_pair's_order": {"agree": 0, "disagree": 0, "too_close_to_tell": 1}, "mean_difference": 0.01, "mean_absolute_difference_as_percent_of_the_mean_size": 5.4, "mean_absolute_difference_in_changes_between_members_as_percent_of_their_mean_size": null}, "RPBE against r²SCAN+rVV10": {"on_each_member's_sign": {"agree": 0, "disagree": 0, "too_close_to_tell": 2}, "on_each_pair's_order": {"agree": 0, "disagree": 0, "too_close_to_tell": 1}, "mean_difference": 0.19, "mean_absolute_difference_as_percent_of_the_mean_size": 102.7, "mean_absolute_difference_in_changes_between_members_as_percent_of_their_mean_size": null}, "ωB97M-V on a cluster against r²SCAN+rVV10": {"on_each_member's_sign": {"agree": 2, "disagree": 0}, "on_each_pair's_order": {"agree": 0, "disagree": 0, "too_close_to_tell": 1}, "mean_difference": 0.005, "mean_absolute_difference_as_percent_of_the_mean_size": 2.7, "mean_absolute_difference_in_changes_between_members_as_percent_of_their_mean_size": null}}}, {"quantity": "the reaction energy, in eV", "methods_and_checks": ["Plane-wave PAW DFT on slabs in VASP 6.6.1, with no zero-point terms. A learned potential proposed the structures, r²SCAN+rVV10 converged them, and any other method is a single point on those. Where 17 saddles from the same search were set against experiments, mostly for small molecules on silicon and metals, r²SCAN+rVV10's energy from the gas was off by 0.38 eV on average (70% of their mean size), and too low in 16. Against seven measured activation energies of eliminations from silanes, halodisilanes and germanes in the gas, r²SCAN+rVV10 with zero-point terms was off by 0.18 eV on average (8%), and missed our mark on the changes between like reactions (0.28 eV off, or about 100% of their mean size). On those molecules ωB97M-V (7%) and CCSD(T) (5%) met our marks. The highest step of one atom's removal didn't predict the measured activation energies of eight whole etches of Si and SiO₂, and missed our mark. Three of those, all by halogens or their atoms, had a stage for which no path to a stable product was found, and the other five were off by 0.8 eV on average (about 80%). These checks, and any counts of repeated searches, are from calculations in our DFT code, another code. The quickest 26 of 28 steps that were searched afresh in both codes had the same sort of outcome, though in one a search found only a part of the path. Their r²SCAN+rVV10 barriers and other energies differed by a mean 0.018 eV (under 2%), and by at most 0.05 eV but for two reaction energies (0.13 and 0.28 eV), whose searches probably found different products. The other 2 weren't compared. RPBE has no dispersion term, so can put a state that dispersion binds, as it does a large adsorbed molecule, far too high. The methods' agreement is therefore also counted without it. A value “on a cluster” is a hybrid's on the slab, corrected to the named method on a cluster that is cut from it, and so isn't independent of that hybrid's."], "members": [{"member": "to *Si (a back bond)", "r²SCAN+rVV10": -0.46, "CCSD(T) on a cluster": -0.39, "HSE06-D3(BJ)": -0.36, "rev-vdW-DF2": -0.44, "RPBE": -0.1, "ωB97M-V on a cluster": -0.5}, {"member": "to *SiH (a chain bond)", "r²SCAN+rVV10": 0.86, "CCSD(T) on a cluster": 0.89, "HSE06-D3(BJ)": 0.83, "rev-vdW-DF2": 0.83, "RPBE": 1.52, "ωB97M-V on a cluster": 0.76}], "agreement": {"margin": 0.03, "all methods but CCSD(T) on a cluster and RPBE and ωB97M-V on a cluster": {"on_each_member's_sign": {"agree": 2, "disagree": 0}, "on_each_pair's_order": {"agree": 1, "disagree": 0}}, "all methods": {"on_each_member's_sign": {"agree": 2, "disagree": 0}, "on_each_pair's_order": {"agree": 1, "disagree": 0}}, "HSE06-D3(BJ) against r²SCAN+rVV10": {"on_each_member's_sign": {"agree": 2, "disagree": 0}, "on_each_pair's_order": {"agree": 1, "disagree": 0}, "mean_difference": 0.035, "mean_absolute_difference_as_percent_of_the_mean_size": 9.8, "mean_absolute_difference_in_changes_between_members_as_percent_of_their_mean_size": 9.8}, "rev-vdW-DF2 against r²SCAN+rVV10": {"on_each_member's_sign": {"agree": 2, "disagree": 0}, "on_each_pair's_order": {"agree": 1, "disagree": 0}, "mean_difference": -0.005, "mean_absolute_difference_as_percent_of_the_mean_size": 3.8, "mean_absolute_difference_in_changes_between_members_as_percent_of_their_mean_size": 3.8}, "CCSD(T) on a cluster against r²SCAN+rVV10": {"on_each_member's_sign": {"agree": 2, "disagree": 0}, "on_each_pair's_order": {"agree": 1, "disagree": 0}, "mean_difference": 0.05, "mean_absolute_difference_as_percent_of_the_mean_size": 7.6, "mean_absolute_difference_in_changes_between_members_as_percent_of_their_mean_size": 3.0}, "RPBE against r²SCAN+rVV10": {"on_each_member's_sign": {"agree": 2, "disagree": 0}, "on_each_pair's_order": {"agree": 1, "disagree": 0}, "mean_difference": 0.51, "mean_absolute_difference_as_percent_of_the_mean_size": 77.3, "mean_absolute_difference_in_changes_between_members_as_percent_of_their_mean_size": 22.7}, "ωB97M-V on a cluster against r²SCAN+rVV10": {"on_each_member's_sign": {"agree": 2, "disagree": 0}, "on_each_pair's_order": {"agree": 1, "disagree": 0}, "mean_difference": -0.07, "mean_absolute_difference_as_percent_of_the_mean_size": 10.6, "mean_absolute_difference_in_changes_between_members_as_percent_of_their_mean_size": 4.5}}}]}